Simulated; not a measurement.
{"formula": "Ni4CoPdSe8", "space_group": "F-43m", "property": "band gap", "method": {"name": "HSE06, without phonons or spin–orbit coupling", "program": "dft", "known_error": "In our tests HSE06 left no gap in two magnets that are measured to have one of about 1 eV or more."}, "notes": ["The calculation keeps the crystal's symmetry, so it could miss a gap that needs orbitals or charges to order, or atoms to pair.", "Spin–orbit coupling, which is left out, can open a gap in a partly filled 4d or 5d shell.", "The remaining notes are on the crystal's structure and ground state.", "Without a U, r²SCAN can turn an insulating sulfide or selenide with moments into a metal, as r²SCAN did GaV₄S₈ in our tests, though most such metals had no gap in HSE06 either.", "r²SCAN can give a metal moments that are too large, or that the real one lacks, and can choose the wrong order."], "structure": {"cell": {"a": 10.108}, "sites": [["Ni", "16e", 0.6247, 0.6247, 0.6247], ["Co", "4a", 0, 0, 0], ["Pd", "4c", 0.25, 0.25, 0.25], ["Se", "16e", 0.3885, 0.3885, 0.3885], ["Se", "16e", 0.8662, 0.8662, 0.8662]], "relaxed_in": "r²SCAN", "starting_structure": "a calculated one, made by putting other elements into a structure from the Materials Project or the Crystallography Open Database and relaxing it with the learned potential PET-OMat"}, "values": {"band_gap_eV": 0.0}, "ground_state": {"method": "r²SCAN", "program": "dft", "energy_above_hull_meV_per_atom": 24, "band_gap_eV": 0.0, "magnetic_order": "ferrimagnetic"}, "notes_on_the_results": {"notes": ["Neither spin has a gap at the Fermi level in HSE06."]}, "run_times": {"this_property": ["HSE06 single point with band energies, 2 runs (14 atoms, 4×4×4 k-mesh, bands at 3 k-points, spin-polarised): 2.9 to 4.0 min each on 16 vCPUs (Intel Xeon).", "PBEsol+U single point, 6 runs (14 atoms, 2×2×2 k-mesh, spin-polarised): 6 to 14 s each on 4 vCPUs, summing to 64 s.", "PBEsol+U search for the lowest filling of the orbitals (14 atoms, 2×2×2 k-mesh, spin-polarised, light settings): 11 s on 4 vCPUs (Intel Xeon 6975P-C).", "Together these used 1.9 vCPU-hours."]}}